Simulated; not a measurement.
{"formula": "OsP4", "space_group": "P2_1/c", "property": "lattice thermal conductivity", "of": {"temperature_K": 600}, "method": {"name": "the phonons' Boltzmann equation with three-phonon, four-phonon and isotope scattering, and wave-like tunnelling between branches, on forces from r²SCAN", "program": "The DFT code, phono3py 4.13 and FourPhonon 1.3, with our own scripts for the force constants", "known_error": "In our test of r²SCAN near 300 K on 44 crystals that are bonded in three dimensions, it lay typically 13% above single crystals' measured values and 50% above polycrystals', and one in ten was off by a factor of 2."}, "notes": ["The conductivity is a mean over directions, for the perfect lattice as it is at 0 K, whether or not that survives to this temperature.", "The force constants were fitted to the forces in 142 randomly displaced supercells, with Born charges found by perturbation theory with r²SCAN.", "The strongest bonds set the cubic forces' share, which says little of a loosely held atom.", "The carriers' medians are weighted by the heat that each mode carries, and that of the free path needn't be the product of the other two. These medians follow whichever modes still carry the heat, so more scattering can raise them.", "Branches are counted from the lowest at each wavevector.", "The phonons' mesh has 847 wavevectors, and a listed mode's share of the heat is that of all its equivalent wavevectors together. The modes nearest Γ also stand for the longer waves that the mesh misses, so their shares, and those of the lowest frequencies, depend on the mesh.", "Tunnelling between branches is in the conductivity, and is left out of the shares of the heat and of the medians.", "An element's sites are numbered in the order in which the structure lists them.", "Wavevectors q are in the reciprocal axes of the conventional cell.", "The values leave out spin–orbit coupling."], "caution": "The crystal's structure or ground state is in some doubt; see the notes after the results.", "values": {"conductivity_W_per_m_K": 9.5, "conductivity_by_axis_W_per_m_K": {"a": 8.7, "b": 8.9, "c": 11}, "principal_conductivities_W_per_m_K": [8.4, 8.9, 11], "isotopically_pure_conductivity_W_per_m_K": 9.6, "conductivity_in_100_nm_grains_W_per_m_K": 5.5, "conductivity_by_axis_within_one_100_nm_grain_W_per_m_K": {"a": 5.0, "b": 5.3, "c": 6.2}, "frequency_below_which_heat_is_carried_in_100_nm_grains_cm-1": {"50%": 93, "90%": 257}, "percent_of_heat_by_the_lowest_three_branches_in_100_nm_grains": 74, "lattice_thermal_diffusivity_mm2_per_s": 3.8, "isochoric_heat_capacity_MJ_per_m3_K": 2.52, "heat_carriers": {"median_free_path_nm": 71, "median_speed_km_per_s": 3.9, "median_lifetime_ps": 17, "percent_of_heat_capacity_that_carries_half_the_heat": 0.68}, "frequency_below_which_heat_is_carried_cm-1": {"50%": 70, "90%": 161}, "percent_of_heat_by_frequency_cm-1": {"0 to 50": 29, "50 to 100": 45, "100 to 150": 16, "150 to 200": 2, "200 to 250": 3, "250 to 300": 3, "over 300": 4}, "percent_of_heat_by_branch": {"1": 36, "2": 26, "3": 24, "4": 2, "5": 3, "6": 1, "7 to 30": 9}, "modes_that_carry_the_most_heat": [{"branch": 3, "at": "q = (0, 0, 1/7)", "equivalent_wavevectors": 2, "frequency_cm-1": 47, "speed_km_per_s": 6.8, "lifetime_ps": 57, "percent_of_heat": 3.4}, {"branch": 1, "at": "q = (1/11, 1/11, 0)", "equivalent_wavevectors": 4, "frequency_cm-1": 33, "speed_km_per_s": 3.6, "lifetime_ps": 120, "percent_of_heat": 3.3}, {"branch": 1, "at": "q = (1/11, 0, 0)", "equivalent_wavevectors": 2, "frequency_cm-1": 28, "speed_km_per_s": 4.9, "lifetime_ps": 71, "percent_of_heat": 2.1}, {"branch": 3, "at": "q = (1/11, 0, −1/7)", "equivalent_wavevectors": 2, "frequency_cm-1": 63, "speed_km_per_s": 6.9, "lifetime_ps": 35, "percent_of_heat": 2.0}, {"branch": 3, "at": "q = (0, 1/11, 0)", "equivalent_wavevectors": 2, "frequency_cm-1": 43, "speed_km_per_s": 6.3, "lifetime_ps": 40, "percent_of_heat": 2.0}, {"branch": 2, "at": "q = (1/11, 1/11, 0)", "equivalent_wavevectors": 4, "frequency_cm-1": 40, "speed_km_per_s": 4.8, "lifetime_ps": 40, "percent_of_heat": 1.9}, {"branch": 1, "at": "q = (1/11, 1/11, −1/7)", "equivalent_wavevectors": 4, "frequency_cm-1": 44, "speed_km_per_s": 4.2, "lifetime_ps": 55, "percent_of_heat": 1.9}, {"branch": 3, "at": "q = (0, 1/11, 1/7)", "equivalent_wavevectors": 4, "frequency_cm-1": 66, "speed_km_per_s": 6.6, "lifetime_ps": 19, "percent_of_heat": 1.8}], "heat_capacity_weighted_anharmonic_linewidth_percent_of_frequency": 1.2, "cubic_forces_at_classical_thermal_displacements_percent_of_harmonic": 16, "four_phonon_percent_of_heat_carrying_phonons_scattering": 4, "tunnelling_percent_of_conductivity": 2}, "structure": {"cell": {"a": 4.708, "b": 4.694, "c": 7.122, "beta": 99.64}, "sites": [["Os", "2a", 0, 0, 0], ["P", "4e", 0.2162, 0.19, 0.7486], ["P", "4e", 0.378, 0.6516, 0.0891]], "relaxed_in": "r²SCAN", "starting_structure": "a calculated one from the Materials Project"}, "ground_state": {"method": "r²SCAN", "program": "dft", "energy_above_hull_meV_per_atom": 17, "magnetic_order": "none"}, "notes_on_the_results": {"notes": ["The direction of the lowest principal value lies 7° from the normal to b and c.", "The conductivity would be 5% higher without four-phonon scattering, and 1% lower in the relaxation-time approximation.", "Our own correction for the longest sound waves, which phono3py's mesh samples poorly, gives 14% of the conductivity.", "The grains' walls are taken to scatter every phonon. The conductivity in grains includes 0.18 W/(m K) of tunnelling, which was calculated again with the walls' scattering added to the modes' widths. The values by axis within one grain include tunnelling.", "By the fitted force constants, the lowest optical mode at Γ is 141 cm⁻¹, moving the atoms mostly along a, with 93% of its kinetic energy on Os; and the lowest mode of the waves that double the cell, at q = (0, 0, 1/2), is 93 cm⁻¹, with 64% of its kinetic energy on Os and 36% on P (21% on P1 and 15% on P2). A mode can be low because its atoms are heavy, so these shares needn't show which atom is held most loosely.", "A separate calculation of its harmonic spectrum, by frozen waves, found no imaginary mode at its own wavevectors.", "The remaining notes are on the crystal's structure and ground state.", "The crystal lies 17 meV per atom above another structure of this formula, one from the Materials Project in space group P-1.", "At its size, the gap in r²SCAN is typically 20 to 40% too narrow, by our tests, and can be under half the real one."]}, "run_times": {"this_property": ["Drawing of randomly displaced supercells: 1 s on 4 vCPUs (AMD EPYC).", "r²SCAN single point, 98 runs: from 6 s (50 atoms, 12 k-points) to 18 s (50 atoms, 3×3×3 k-mesh) on 16 vCPUs (AMD EPYC), summing to 15 min.", "r²SCAN single point, 48 runs: from 9 s (30 atoms, 12 k-points) to 17 s (30 atoms, 18 k-points) on 4 vCPUs (AMD EPYC), summing to 11 min.", "r²SCAN DFPT permittivity and Born charges with their ground state (10 atoms, 160 k-points, further k-points of its own for the field's response): 23 s on 16 vCPUs (AMD EPYC).", "phono3py and FourPhonon, phonon Boltzmann transport with three-phonon scattering and randomly sampled four-phonon processes, after a fit of force constants to given forces (10 atoms, 847 three-phonon q-points): 4.8 min on 16 vCPUs (Intel Xeon).", "Together these used 6.1 vCPU-hours."]}}